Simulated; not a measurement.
{"formula": "La3Zn3Ge2SbO14", "space_group": "P321", "property": "elastic stiffness", "method": {"name": "r²SCAN, from the stresses under small strains with the atoms relaxed, at 0 K", "program": "dft", "known_error": "In our tests of r²SCAN on semiconductors and insulators without moments, the bulk modulus was typically 6% from the measured one (167 crystals), and the shear modulus 4%, mostly too high (57)."}, "notes": ["The values leave out spin–orbit coupling.", "The remaining notes are on the crystal's structure and ground state.", "The gap in r²SCAN is typically 20 to 30% too narrow, by our tests."], "caution": "Some of these results are doubtful; see the notes after them.", "values": {"bulk_modulus_GPa": null, "shear_modulus_GPa": null, "young_modulus_GPa": null, "poisson_ratio": null, "elastically_stable": null, "elastic_constants_GPa": null, "density_g_per_cm3": 5.83}, "structure": {"cell": {"a": 8.328, "c": 5.238}, "sites": [["La", "3e", 0.4213, 0, 0], ["Zn", "3f", 0.7633, 0, 0.5], ["Ge", "2d", "1/3", "2/3", 0.5502], ["Sb", "1a", 0, 0, 0], ["O", "2d", "1/3", "2/3", 0.2169], ["O", "6g", 0.0837, 0.2238, 0.2192], ["O", "6g", 0.1516, 0.6811, 0.6994]], "relaxed_in": "r²SCAN", "starting_structure": "a measured one from the Crystallography Open Database"}, "ground_state": {"method": "r²SCAN", "program": "dft", "energy_above_hull_meV_per_atom": 3, "magnetic_order": "none"}, "notes_on_the_results": {"notes": ["A strain of about 1% moves atoms by up to 0.48 Å, too far for the stresses to be taken as linear in it, so there are no reliable elastic constants. The crystal is very soft along that motion, or unstable. Atoms of the site O3, counting that element's sites in the structure's order, move furthest, one of them roughly along [121], under the strain ε₁ = −1%, ε₅ = −1.5% (x along a and y in the plane of a and b).", "A linear fit to the stresses all the same gives, in GPa, C₁₁ = 148, C₁₂ = 82.5, C₁₃ = 89.7, C₃₃ = 229, C₄₄ = 42.3, C₁₄ = 6.7 (atoms relaxed under strains of about 1%, x along a and y in the plane of a and b). Hill's mean of those gives a bulk modulus of 114 GPa and a shear modulus of 39.6 GPa. These numbers may be far off, and don't count as results.", "The remaining notes are on the crystal's structure and ground state.", "The crystal's relaxation began in space group C2 with 23 atoms in the primitive cell, and ended within 0.03 Å of the higher symmetry of space group P321."]}, "run_times": {"this_property": ["r²SCAN relaxation in a fixed cell for the elastic constants, 8 runs (23 atoms, 60 k-points): from 32 s (5 steps) to 1.8 min (9 steps) on 16 vCPUs (AMD EPYC), summing to 9.2 min."]}}